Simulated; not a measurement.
{"formula": "Ga2(HPO3)3·4H2O", "space_group": "P2_1", "property": "elastic stiffness", "method": {"name": "r²SCAN, from the stresses under strains of about 1% with the atoms relaxed, at 0 K", "program": "dft", "known_error": "In our tests of r²SCAN on semiconductors and insulators without moments, the bulk modulus was typically 6% from the measured one (167 crystals), and the shear modulus 4%, mostly too high (57)."}, "notes": ["The constants are the independent ones, in Voigt's notation, with x along a and y in the plane of a and b.", "The first three moduli are a polycrystal's, as Hill's means of Reuss's and Voigt's bounds, and they give the sound speeds and the Debye temperature. The hydrostatic bulk modulus is a single crystal's, in the limit of zero pressure. The minimum conductivity is Cahill's estimate of what vibrations alone would carry in the same solid fully disordered, at high temperature, and isn't the crystal's.", "An elastically stable crystal can still have unstable vibrations.", "The remaining notes are on the crystal's structure and ground state.", "The gap in r²SCAN is typically 20 to 30% too narrow, by our tests."], "caution": "Some of these results are doubtful; see the notes after them.", "values": {"bulk_modulus_GPa": 29.8, "shear_modulus_GPa": 18.4, "young_modulus_GPa": 45.7, "poisson_ratio": 0.24, "elastically_stable": true, "elastic_constants_GPa": {"C11": 50.5, "C12": 17.5, "C13": 21.3, "C22": 92.7, "C23": 25.8, "C33": 27.4, "C44": 28.5, "C55": 17.0, "C66": 29.4, "C15": -4.7, "C25": -1.0, "C35": 0.6, "C46": 3.9}, "density_g_per_cm3": 2.57, "hydrostatic_bulk_modulus_GPa": 26.3, "bulk_modulus_bounds_GPa": [26.3, 33.3], "shear_modulus_bounds_GPa": [14.7, 22.0], "universal_anisotropy_index": 2.8, "bulk_over_shear_modulus": 1.62, "young_moduli_along_x_y_z_GPa": [32.2, 68.0, 14.1], "linear_compressibilities_along_x_y_z_per_TPa": [6.78, 1.13, 30.1], "longitudinal_sound_speed_km_per_s": 4.6, "transverse_sound_speed_km_per_s": 2.67, "mean_sound_speed_km_per_s": 2.97, "debye_temperature_K": 409, "minimum_lattice_thermal_conductivity_W_per_m_K": 1.2}, "structure": {"cell": {"a": 7.648, "b": 10.021, "c": 8.148, "beta": 110.85}, "sites": [["Ga", "2a", 0.0668, 0, 0.0237], ["Ga", "2a", 0.4131, 0.7708, 0.6217], ["H", "2a", 0.0426, 0.7337, 0.4554], ["H", "2a", 0.1055, 0.1603, 0.3684], ["H", "2a", 0.1235, 0.8228, 0.3363], ["H", "2a", 0.1594, 0.5922, 0.2949], ["H", "2a", 0.2337, 0.4513, 0.2478], ["H", "2a", 0.2576, 0.24, 0.5117], ["H", "2a", 0.2655, 0.0274, 0.6011], ["H", "2a", 0.2745, 0.9462, 0.7719], ["H", "2a", 0.3467, 0.6732, 0.0793], ["H", "2a", 0.3857, 0.3115, 0.9259], ["H", "2a", 0.4729, 0.4584, 0.7914], ["P", "2a", 0.2221, 0.7191, 0.9173], ["P", "2a", 0.2548, 0.2762, 1.0019], ["P", "2a", 0.4542, 0.9711, 0.3421], ["O", "2a", 0.0393, 0.6435, 0.8774], ["O", "2a", 0.0856, 0.3661, 0.919], ["O", "2a", 0.1281, 0.5134, 0.22], ["O", "2a", 0.1532, 0.7495, 0.4213], ["O", "2a", 0.1506, 0.1814, 0.4938], ["O", "2a", 0.1999, 0.8698, 0.931], ["O", "2a", 0.2151, 0.1297, 0.9554], ["O", "2a", 0.241, 0.9736, 0.2612], ["O", "2a", 0.3102, 0.6897, 0.7806], ["O", "2a", 0.3274, 0.9528, 0.6784], ["O", "2a", 0.3429, 0.304, 0.1997], ["O", "2a", 0.4655, 0.5964, 0.5526], ["O", "2a", 0.4841, 0.3462, 0.5427]], "relaxed_in": "r²SCAN", "starting_structure": "a measured one from the Crystallography Open Database"}, "ground_state": {"method": "r²SCAN", "program": "dft", "energy_above_hull_meV_per_atom": 3, "magnetic_order": "none"}, "notes_on_the_results": {"notes": ["The crystal is so anisotropic that its polycrystal's shear modulus, and what follows from that, is only a rough guide."]}, "run_times": {"this_property": ["r²SCAN relaxation in a fixed cell for the elastic constants, 9 runs (58 atoms, 45 k-points): from 28 s (1 step) to 3.6 min (7 steps) on 16 vCPUs, summing to 17 min."]}}